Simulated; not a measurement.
{"formula": "C14H12Cl2Cu2N6", "space_group": "C2/c", "property": "effective masses", "method": {"name": "r²SCAN+rVV10 without spin–orbit coupling or phonons, as the bare bands' conductivity masses, averaged over each edge's carriers at 300 K", "program": "The DFT code and BoltzTraP2 26.3.1"}, "notes": ["A carrier's mass is the harmonic mean over directions.", "The distance to the next band is the least at one k-point, among the states within 0.1 eV of the edge.", "A density-of-states mass gives the effective density of states at 300 K, and can lie under the conductivity mass where a band isn't parabolic.", "Values are capped at 50 mₑ. A heavier mass is only rough, and the interpolation's noise can make it far too light.", "Coordinates of k are in the reciprocal axes of the conventional cell.", "The remaining notes are on the crystal's structure and ground state.", "r²SCAN binds monovalent Cu in halides too weakly against divalent Cu and the metal, by 0.3 to 0.5 eV for each Cu atom in our tests against measurement. So it makes the real CuCl, CuBr and CuI unstable, and halides with less Cu too stable.", "r²SCAN+rVV10 puts Cu's and Ag's filled d levels too high, so such a compound's gap is typically 0.6 to 1.1 eV too narrow, and can close."], "caution": "Some of these results are doubtful; see the notes after them.", "values": {"electron_mass_mₑ": 4.2, "electron_masses_by_direction_mₑ": {"at 14° from c": 2.4, "at 14° from the normal to the bc plane": 3.5, "along b": "over 50"}, "electron_density_of_states_mass_mₑ": 5.4, "effective_density_of_conduction_states_at_300_K_per_cm3": 3.2e+20, "conduction_bottom_at": "zone-boundary point k = (0.5, 0.5, −0.5)", "distance_to_the_next_conduction_band_eV": 0.04, "hole_mass_mₑ": 38, "hole_masses_by_direction_mₑ": {"at 2° from [10−1]": 24, "at 28° from the normal to the bc plane": 32, "along b": "over 50"}, "hole_density_of_states_mass_mₑ": 23, "effective_density_of_valence_states_at_300_K_per_cm3": 2.7e+21, "valence_top_at": "zone-boundary point k = (0, 1, 0)", "distance_to_the_next_valence_band_eV": 0.0}, "structure": {"cell": {"a": 7.28, "b": 14.938, "c": 13.283, "beta": 98.99}, "sites": [["Cu", "8f", 0.0239, 0.0173, 0.3688], ["C", "8f", 0.0086, 0.384, 0.4599], ["C", "8f", 0.0199, 0.2469, 0.9579], ["C", "8f", 0.0287, 0.2012, 0.4577], ["C", "8f", 0.0336, 0.3401, 0.955], ["C", "8f", 0.066, 0.339, 0.3771], ["C", "8f", 0.0763, 0.2469, 0.374], ["C", "8f", 0.0895, 0.1877, 0.7892], ["N", "8f", 0.0203, 0.0995, 0.9325], ["N", "8f", 0.0238, 0.1113, 0.4762], ["N", "8f", 0.0477, 0.1807, 0.8916], ["H", "8f", 0.0025, 0.456, 0.0457], ["H", "8f", 0.0737, 0.3758, 0.8907], ["H", "8f", 0.1024, 0.3797, 0.3157], ["H", "8f", 0.1203, 0.2097, 0.3121], ["H", "8f", 0.1685, 0.2494, 0.7846], ["H", "8f", 0.175, 0.13, 0.7764], ["Cl", "8f", 0.2387, 0.0441, 0.2567]], "relaxed_in": "r²SCAN+rVV10", "starting_structure": "a measured one from the Crystallography Open Database"}, "ground_state": {"method": "r²SCAN+rVV10", "program": "dft", "energy_above_hull_meV_per_atom": 267, "magnetic_order": "none"}, "notes_on_the_results": {"notes": ["Electrons, whose edge lies at the zone-boundary point k = (0.5, 0.5, −0.5): 2.40 mₑ at 14° from c, 3.50 at 14° from the normal to the bc plane and 54 along b, with a harmonic mean of 4.16. Their density-of-states mass, with all bands and valleys, is 5.45 mₑ. At the edge's own wavevector, the next band lies 0.27 eV higher. Among the states within 0.1 eV of the edge, that vertical distance falls to about 0.04 eV.", "The valence band comes within 0.02 eV of its top at the zone-boundary point k = (0.5, 0.5, −0.5) too.", "Holes, whose edge lies at the zone-boundary point k = (0, 1, 0): 23.6 mₑ at 2° from [10−1], 31.8 at 28° from the normal to the bc plane and 180 along b, with a harmonic mean of 37.8. Their band comes within 0.02 eV of that edge at the zone-boundary point k = (0.5, 0.5, −0.5), where the gap counts as direct. Their density-of-states mass, with all bands and valleys, is 22.7 mₑ. At the edge's own wavevector, the next band lies 0.04 eV lower. Among the states within 0.1 eV of the edge, that vertical distance falls to zero.", "HSE06 puts the valence top at Γ, so the holes' masses may differ from these.", "The gap of these bands, 1.41 eV, is well under HSE06's with spin–orbit coupling, 2.40, so their edges may be other states than the real ones, or have other shapes.", "The remaining notes are on the crystal's structure and ground state.", "Its volume ends 6% smaller than in the measured structure from which it began. The calculation leaves out thermal and zero-point expansion."], "on_the_method": {"known_error": "We have no test on bands as narrow as its electrons' and holes', whose masses depend strongly on the functional, and whose real carriers often hop as small polarons."}}, "run_times": {"this_property": ["r²SCAN+rVV10 single point with band energies, 6 runs (72 atoms, 16 k-points): from 9 s (bands at 1 k-point) to 98 s (bands at 320 k-points) on 16 vCPUs, summing to 5.8 min.", "BoltzTraP2, band interpolation and Boltzmann transport (72 atoms, 13 bands, 385 irreducible k-points): 5 s on 4 vCPUs (Intel Xeon).", "Together these used 94 vCPU-minutes."]}}